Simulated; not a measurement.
{"material": "amorphous Zr₅₀Ti₃₆Bi₁₄ oxide", "nominal_atomic_percent": {"Bi": 4.78, "O": 65.87, "Ti": 12.29, "Zr": 17.06}, "how_its_cells_were_made": "The learned potential PET-MAD-S 1.6 cooled 6 melts of about 99 atoms (starting temperature 3800 to 4300 K) at 84 to 94 K/ps, with its pressure corrected to DFT's, to 45% of their starting temperature, and then to 300 K in a few ps. VASP, in r²SCAN+rVV10 without spin, then relaxed each glass's atoms and volume at 0 K. Springs kept the hot anions from pairing. So fast a quench leaves more disorder than a real glass has, and the composition may really crystallise or unmix.", "cell": "Number 2 of 6. One cell's values scatter about the glass's.", "atoms_in_the_cell": {"Bi": 6, "O": 67, "Ti": 12, "Zr": 17}, "structure": {"method": "A learned potential's quench, last relaxed in r²SCAN+rVV10 by our DFT code.", "cubic_cell_side_angstrom": 11.001, "positions_angstrom": {"Bi": [[10.15, 10.97, 6.87], [4.15, 4.02, 3.04], [2.98, 4.35, 7.36], [5.26, 8.07, 1.09], [10.5, 6.99, 8.34], [0.41, 3.03, 10.43]], "O": [[0.85, 5.12, 0.08], [6.27, 1.41, 4.47], [7.67, 9.86, 4.7], [10.41, 9.86, 10.82], [5.87, 2.02, 10.92], [8.12, 4.35, 4.94], [2.85, 10.62, 8.61], [9.69, 8.42, 3.96], [0.71, 8.72, 7.94], [2.76, 7.09, 1.4], [5.76, 4.98, 4.84], [6.35, 8.55, 8.07], [10.57, 5.9, 3.62], [6.26, 3.78, 2.46], [4.0, 7.85, 7.87], [3.71, 4.59, 0.84], [7.16, 6.29, 9.25], [10.77, 10.88, 4.5], [1.25, 9.36, 2.85], [7.54, 0.7, 1.35], [1.09, 2.96, 7.67], [1.83, 1.07, 3.3], [8.16, 10.13, 7.35], [8.96, 8.4, 9.27], [7.86, 7.13, 1.92], [10.76, 7.53, 1.45], [8.85, 2.11, 3.21], [7.03, 8.91, 10.95], [5.36, 6.45, 2.84], [8.4, 4.73, 7.46], [0.42, 0.59, 8.74], [7.44, 7.18, 4.45], [3.3, 6.43, 5.49], [4.08, 2.17, 1.93], [0.31, 3.49, 1.97], [10.84, 3.09, 5.02], [5.72, 10.63, 9.24], [1.01, 8.14, 5.18], [4.56, 6.73, 10.13], [10.6, 0.44, 1.96], [5.18, 4.96, 7.83], [2.03, 6.18, 8.35], [8.11, 0.13, 10.01], [4.97, 0.16, 6.23], [4.83, 10.55, 0.96], [2.17, 9.93, 0.5], [6.49, 2.92, 6.57], [3.74, 2.12, 7.65], [9.39, 7.62, 6.5], [9.19, 1.87, 6.61], [2.55, 1.56, 10.97], [3.74, 10.39, 3.57], [9.49, 2.09, 0.28], [1.4, 7.82, 10.33], [1.59, 0.66, 6.2], [3.89, 2.8, 4.99], [0.11, 5.72, 6.42], [8.9, 9.57, 1.87], [7.53, 3.86, 10.55], [8.67, 4.51, 1.99], [6.38, 6.65, 6.6], [2.97, 4.05, 9.5], [6.14, 9.12, 2.83], [2.98, 9.42, 6.17], [10.09, 4.06, 9.04], [9.34, 6.06, 10.83], [5.47, 8.81, 5.58]], "Ti": [[2.03, 1.24, 7.79], [8.42, 4.95, 9.55], [10.5, 9.85, 3.01], [6.78, 4.77, 6.53], [7.55, 9.65, 9.08], [6.21, 0.23, 10.97], [4.94, 2.01, 6.12], [7.89, 8.57, 3.2], [5.55, 6.67, 8.56], [10.58, 7.05, 5.01], [9.28, 0.27, 0.58], [1.48, 8.26, 1.18]], "Zr": [[10.35, 3.8, 6.84], [8.0, 2.34, 4.97], [7.53, 8.43, 6.27], [3.03, 0.45, 1.73], [4.56, 9.77, 7.67], [8.99, 8.05, 0.3], [2.27, 7.6, 6.79], [7.3, 5.44, 3.22], [1.21, 9.86, 9.67], [1.99, 10.3, 4.65], [10.48, 5.39, 1.67], [4.01, 2.89, 10.88], [5.67, 10.48, 4.33], [7.66, 2.78, 1.26], [0.0, 2.08, 3.32], [5.09, 6.9, 4.84], [2.65, 5.96, 10.48]]}}, "density": {"method": "The volume that VASP's r²SCAN+rVV10 gave after the learned potential's quench.", "known_error": "It was 4% from the measured density (root mean square) in 45 oxide glasses and dense films.", "g_per_cm3": 5.55}, "thermal_conductivity": {"method": "Calculated by the harmonic theory of Allen and Feldman, in r²SCAN+rVV10 without spin, by our plane-wave PAW DFT code. That relaxed the cell's atoms again at its volume, to 0.003 eV/Å, and found its force constants by perturbation theory, at 500 eV and Γ. They were interpolated to 4×4×4 wavevectors, with the long-ranged forces of the Born charges. A mode's diffusivity sums its couplings to the others by the heat flux, and we gave that sum's delta function a Gaussian's standard deviation of 1.1 meV, which is four spacings of the lower half of the modes. The modes have Bose–Einstein statistics, and the structure is frozen at every temperature. Anharmonicity, the long free paths of sound waves, any electrons' heat and a film's interfaces are left out.", "known_error": "It usually reads low, and it failed its check on films. For about 55 bulk oxide glasses at room temperature, it gave a median 0.8 of the measured value, and 0.65 to 1.1 for eight in ten. About a quarter of those were measured as diffusivities, which we multiplied by our own heat capacities. For 19 oxide and nitride films the median was 0.8 too, but that range was 0.5 to 1.6, and it predicted the changes between one laboratory's films no better than assuming none. In–Zn and In–Ga–Zn oxides read 0.45 to 0.75, and no oxide of Hf or Zr could be checked. Other temperatures are nearly unchecked, and the cold values can be much lower still, as Si₃N₄'s was at 100 K.", "at_300_k_w_per_m_k": 0.894, "along_x_y_and_z_at_300_k_w_per_m_k": [0.836, 0.936, 0.911], "by_temperature_w_per_m_k": {"100 K": 0.414, "150 K": 0.599, "200 K": 0.733, "250 K": 0.828, "300 K": 0.894, "400 K": 0.976, "500 K": 1.02, "600 K": 1.05}}, "dielectric_response": {"method": "Perturbation theory in r²SCAN+rVV10 by our DFT code, on a shifted 2×2×2 mesh, with the ions' part from the harmonic modes at Γ. One soft mode can dominate that part in a cell.", "known_error": "These weren't themselves checked against measurements. In 356 oxide cells both constants were a median 2% above those of a method in VASP, whose static constant erred by about 25% against measured oxides. That one was 1.6 to 1.8 times too high for five of nine films with much La or Zr, and only 0.4 to 0.6 of the four highest measured constants, those of Nb₂O₅, SrTa₂O₆, LaLuO₃ and a bismuth borate.", "electronic_dielectric_constant": 5.03, "static_dielectric_constant": 30.5, "mean_born_charges_e": {"Bi": 4.63, "O": -2.65, "Ti": 4.95, "Zr": 5.3}}, "run_times": ["r²SCAN+rVV10 relaxation, perturbation theory with a field and Allen–Feldman sums in our DFT code (102 atoms): 714 s on 16 vCPUs (AMD EPYC)."]}